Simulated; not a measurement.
{"material": "amorphous B₀.₈Mg₀.₂O₁.₄ on 4H-SiC", "family": "amorphous insulators on GaN and silicon carbide", "design": {"channel": "4H-SiC", "host": "B", "guest": "Mg", "share": 0.2, "nitrogen": 0}, "what": "one periodic stack of amorphous B₀.₈Mg₀.₂O₁.₄ and 4H-SiC(0001), with two interfaces", "formula": "Mg10B40C120H24O82Si120", "method": "Quenched from the melt with the learned potential PET-MAD, and partly relaxed in r²SCAN with the channel's inner planes held. The barriers use this stack's line-up, HSE06 edges for the channel, and dielectric-dependent PBE0 edges for the vibrating glass. The channel is two mirrored halves, whose backs are capped with hydrogen and face each other across a gap.", "check_against_measurements": {"summary": "Barriers for holes were compared with 18 photoemission values from three groups, mostly of simple oxides on GaN. A change of insulator within one group's values was 0.63 eV off, against 1.03 eV for predicting no change, but among the metal oxides alone it was hardly better than predicting no change. Barriers for electrons failed the same check (1.6 eV off, no better than no change), and oxynitrides, the interface's own dipole and the other properties are unchecked.", "properties": {"barrier for holes": {"bar": "missed, with an error in a change of 0.63 eV, where 0.5 was allowed and predicting no change gives 1.03", "least_change_taken_as_resolved": "0.65 eV"}}, "failed": {"barrier for electrons": "an error in a change of 1.63 eV, against a bar of 0.50 and 1.60 for predicting no change"}}, "caveats": ["The hybrid's gaps of these glasses can miss those of real films by about 2 eV either way. Silica's is 9.9 eV against a measured 8.9 (Afanas'ev and Stesmans, 2000), and MgO's barriers on GaN are 2.3 eV for holes and 0.1 for electrons, against a measured 1.2 and 2.8 (Supardan and colleagues, 2019)."], "caution": "Some of these results are doubtful; see the notes after them.", "quench_ps": 13.8, "barriers_ev": {"electrons": 1.671, "holes": 4.135}, "r2scan_gap_at_one_k_point_ev": 2.867, "largest_force_left_ev_angstrom": 0.061, "structure_from_learned_potential": {"lattice_angstrom": [[9.228, 5.328, 0.0], [-9.228, 5.328, 0.0], [0.0, 0.0, 46.862]], "sites_fractional": [["Si", 0.0031, 0.5079, 0.5845], ["Si", 0.1655, 0.8299, 0.5848], ["Si", 0.0026, 0.0004, 0.5847], ["Si", 0.1641, 0.3354, 0.5841], ["Si", 0.3358, 0.669, 0.584], ["Si", 0.3378, 0.172, 0.5854], ["Si", 0.5001, 0.4961, 0.5811], ["Si", 0.6558, 0.8263, 0.5856], ["Si", 0.4983, 0.0019, 0.5879], ["Si", 0.6612, 0.3345, 0.5862], ["Si", 0.831, 0.6691, 0.584], ["Si", 0.8396, 0.1735, 0.5857], ["C", 0.17, 0.6684, 0.5705], ["C", 0.3312, 0.001, 0.5728], ["C", 0.1678, 0.1688, 0.5719], ["C", 0.3327, 0.5002, 0.5709], ["C", 0.4992, 0.837, 0.5713], ["C", 0.4995, 0.3306, 0.569], ["C", 0.6656, 0.668, 0.5704], ["C", 0.8304, 0.9979, 0.5738], ["C", 0.6685, 0.1691, 0.5735], ["C", 0.8315, 0.5013, 0.5723], ["C", 1.0, 0.8334, 0.5712], ["C", 0.0004, 0.3388, 0.5706], ["Si", 0.1676, 0.6671, 0.5308], ["Si", 0.3332, 0.0003, 0.5319], ["Si", 0.1674, 0.1671, 0.5313], ["Si", 0.3326, 0.4998, 0.5308], ["Si", 0.5, 0.8346, 0.5313], ["Si", 0.4999, 0.3321, 0.5301], ["Si", 0.6668, 0.6673, 0.5305], ["Si", 0.8321, 0.9993, 0.532], ["Si", 0.6668, 0.1671, 0.5323], ["Si", 0.8325, 0.4996, 0.5315], ["Si", 0.0003, 0.8335, 0.531], ["Si", 0.9998, 0.3346, 0.5309], ["C", 0.1667, 0.5, 0.5177], ["C", 0.3333, 0.8333, 0.5177], ["C", 0.1667, 1.0, 0.5177], ["C", 0.3333, 0.3333, 0.5177], ["C", 0.5, 0.6667, 0.5177], ["C", 0.5, 0.1667, 0.5177], ["C", 0.6667, 0.5, 0.5177], ["C", 0.8333, 0.8333, 0.5177], ["C", 0.6667, 1.0, 0.5177], ["C", 0.8333, 0.3333, 0.5177], ["C", 0.0, 0.6667, 0.5177], ["C", 0.0, 0.1667, 0.5177], ["Si", 0.1667, 0.5, 0.4773], ["Si", 0.3333, 0.8333, 0.4773], ["Si", 0.1667, 1.0, 0.4773], ["Si", 0.3333, 0.3333, 0.4773], ["Si", 0.5, 0.6667, 0.4773], ["Si", 0.5, 0.1667, 0.4773], ["Si", 0.6667, 0.5, 0.4773], ["Si", 0.8333, 0.8333, 0.4773], ["Si", 0.6667, 1.0, 0.4773], ["Si", 0.8333, 0.3333, 0.4773], ["Si", 0.0, 0.6667, 0.4773], ["Si", 0.0, 0.1667, 0.4773], ["C", 0.1667, 0.6667, 0.4639], ["C", 0.3333, 0.0, 0.4639], ["C", 0.1667, 0.1667, 0.4639], ["C", 0.3333, 0.5, 0.4639], ["C", 0.5, 0.8333, 0.4639], ["C", 0.5, 0.3333, 0.4639], ["C", 0.6667, 0.6667, 0.4639], ["C", 0.8333, 0.0, 0.4639], ["C", 0.6667, 0.1667, 0.4639], ["C", 0.8333, 0.5, 0.4639], ["C", 0.0, 0.8333, 0.4639], ["C", 0.0, 0.3333, 0.4639], ["Si", 0.1667, 0.6667, 0.4236], ["Si", 0.3333, 0.0, 0.4236], ["Si", 0.1667, 0.1667, 0.4236], ["Si", 0.3333, 0.5, 0.4236], ["Si", 0.5, 0.8333, 0.4236], ["Si", 0.5, 0.3333, 0.4236], ["Si", 0.6667, 0.6667, 0.4236], ["Si", 0.8333, 0.0, 0.4236], ["Si", 0.6667, 0.1667, 0.4236], ["Si", 0.8333, 0.5, 0.4236], ["Si", 0.0, 0.8333, 0.4236], ["Si", 0.0, 0.3333, 0.4236], ["C", 1.0, 0.5, 0.4103], ["C", 0.1667, 0.8333, 0.4103], ["C", 0.0, 0.0, 0.4103], ["C", 0.1667, 0.3333, 0.4103], ["C", 0.3333, 0.6667, 0.4103], ["C", 0.3333, 0.1667, 0.4103], ["C", 0.5, 0.5, 0.4103], ["C", 0.6667, 0.8333, 0.4103], ["C", 0.5, 1.0, 0.4103], ["C", 0.6667, 0.3333, 0.4103], ["C", 0.8333, 0.6667, 0.4103], ["C", 0.8333, 0.1667, 0.4103], ["Si", 1.0, 0.5, 0.3699], ["Si", 0.1667, 0.8333, 0.3699], ["Si", 0.0, 0.0, 0.3699], ["Si", 0.1667, 0.3333, 0.3699], ["Si", 0.3333, 0.6667, 0.3699], ["Si", 0.3333, 0.1667, 0.3699], ["Si", 0.5, 0.5, 0.3699], ["Si", 0.6667, 0.8333, 0.3699], ["Si", 0.5, 1.0, 0.3699], ["Si", 0.6667, 0.3333, 0.3699], ["Si", 0.8333, 0.6667, 0.3699], ["Si", 0.8333, 0.1667, 0.3699], ["C", 0.1667, 0.6667, 0.3564], ["C", 0.3333, 0.0, 0.3564], ["C", 0.1667, 0.1667, 0.3564], ["C", 0.3333, 0.5, 0.3564], ["C", 0.5, 0.8333, 0.3564], ["C", 0.5, 0.3333, 0.3564], ["C", 0.6667, 0.6667, 0.3564], ["C", 0.8333, 0.0, 0.3564], ["C", 0.6667, 0.1667, 0.3564], ["C", 0.8333, 0.5, 0.3564], ["C", 0.0, 0.8333, 0.3564], ["C", 0.0, 0.3333, 0.3564], ["H", 0.1667, 0.6667, 0.3336], ["H", 0.3333, 0.0, 0.3336], ["H", 0.1667, 0.1667, 0.3336], ["H", 0.3333, 0.5, 0.3336], ["H", 0.5, 0.8333, 0.3336], ["H", 0.5, 0.3333, 0.3336], ["H", 0.6667, 0.6667, 0.3336], ["H", 0.8333, 0.0, 0.3336], ["H", 0.6667, 0.1667, 0.3336], ["H", 0.8333, 0.5, 0.3336], ["H", 0.0, 0.8333, 0.3336], ["H", 0.0, 0.3333, 0.3336], ["Si", 0.0013, 0.5014, 0.0017], ["Si", 0.167, 0.8326, 0.0007], ["Si", 0.0021, 0.0069, 0.9985], ["Si", 0.1635, 0.3392, 0.001], ["Si", 0.3316, 0.6722, 0.0002], ["Si", 0.3351, 0.1724, 0.0001], ["Si", 0.499, 0.5017, 0.9995], ["Si", 0.6694, 0.8354, 0.0005], ["Si", 0.5015, 0.0076, 0.9999], ["Si", 0.6678, 0.3377, 0.9981], ["Si", 0.8312, 0.6747, 0.9986], ["Si", 0.8307, 0.1676, 0.9997], ["C", 0.1663, 0.6678, 0.0148], ["C", 0.3325, 0.0029, 0.0133], ["C", 0.1684, 0.1734, 0.0129], ["C", 0.333, 0.5049, 0.0126], ["C", 0.5012, 0.8378, 0.0124], ["C", 0.5016, 0.3372, 0.0132], ["C", 0.6645, 0.6671, 0.0138], ["C", 0.8339, 0.0026, 0.0136], ["C", 0.6668, 0.1709, 0.0134], ["C", 0.8349, 0.507, 0.0119], ["C", 0.0013, 0.8376, 0.0122], ["C", 0.9972, 0.3339, 0.0147], ["Si", 0.1665, 0.6667, 0.0544], ["Si", 0.3333, 0.0008, 0.0536], ["Si", 0.1667, 0.1677, 0.0534], ["Si", 0.3334, 0.501, 0.0535], ["Si", 0.5005, 0.8344, 0.0534], ["Si", 0.5006, 0.3341, 0.0534], ["Si", 0.6664, 0.6663, 0.0537], ["Si", 0.8335, 0.0006, 0.0535], ["Si", 0.6667, 0.1674, 0.0535], ["Si", 0.8333, 0.5014, 0.053], ["Si", 0.9999, 0.834, 0.0531], ["Si", 0.9992, 0.3328, 0.0543], ["C", 0.1667, 0.5, 0.067], ["C", 0.3333, 0.8333, 0.067], ["C", 0.1667, 1.0, 0.067], ["C", 0.3333, 0.3333, 0.067], ["C", 0.5, 0.6667, 0.067], ["C", 0.5, 0.1667, 0.067], ["C", 0.6667, 0.5, 0.067], ["C", 0.8333, 0.8333, 0.067], ["C", 0.6667, 1.0, 0.067], ["C", 0.8333, 0.3333, 0.067], ["C", 0.0, 0.6667, 0.067], ["C", 0.0, 0.1667, 0.067], ["Si", 0.1667, 0.5, 0.1075], ["Si", 0.3333, 0.8333, 0.1075], ["Si", 0.1667, 1.0, 0.1075], ["Si", 0.3333, 0.3333, 0.1075], ["Si", 0.5, 0.6667, 0.1075], ["Si", 0.5, 0.1667, 0.1075], ["Si", 0.6667, 0.5, 0.1075], ["Si", 0.8333, 0.8333, 0.1075], ["Si", 0.6667, 1.0, 0.1075], ["Si", 0.8333, 0.3333, 0.1075], ["Si", 0.0, 0.6667, 0.1075], ["Si", 0.0, 0.1667, 0.1075], ["C", 0.1667, 0.6667, 0.1209], ["C", 0.3333, 0.0, 0.1209], ["C", 0.1667, 0.1667, 0.1209], ["C", 0.3333, 0.5, 0.1209], ["C", 0.5, 0.8333, 0.1209], ["C", 0.5, 0.3333, 0.1209], ["C", 0.6667, 0.6667, 0.1209], ["C", 0.8333, 0.0, 0.1209], ["C", 0.6667, 0.1667, 0.1209], ["C", 0.8333, 0.5, 0.1209], ["C", 0.0, 0.8333, 0.1209], ["C", 0.0, 0.3333, 0.1209], ["Si", 0.1667, 0.6667, 0.1612], ["Si", 0.3333, 0.0, 0.1612], ["Si", 0.1667, 0.1667, 0.1612], ["Si", 0.3333, 0.5, 0.1612], ["Si", 0.5, 0.8333, 0.1612], ["Si", 0.5, 0.3333, 0.1612], ["Si", 0.6667, 0.6667, 0.1612], ["Si", 0.8333, 0.0, 0.1612], ["Si", 0.6667, 0.1667, 0.1612], ["Si", 0.8333, 0.5, 0.1612], ["Si", 0.0, 0.8333, 0.1612], ["Si", 0.0, 0.3333, 0.1612], ["C", 1.0, 0.5, 0.1745], ["C", 0.1667, 0.8333, 0.1745], ["C", 0.0, 0.0, 0.1745], ["C", 0.1667, 0.3333, 0.1745], ["C", 0.3333, 0.6667, 0.1745], ["C", 0.3333, 0.1667, 0.1745], ["C", 0.5, 0.5, 0.1745], ["C", 0.6667, 0.8333, 0.1745], ["C", 0.5, 1.0, 0.1745], ["C", 0.6667, 0.3333, 0.1745], ["C", 0.8333, 0.6667, 0.1745], ["C", 0.8333, 0.1667, 0.1745], ["Si", 1.0, 0.5, 0.2149], ["Si", 0.1667, 0.8333, 0.2149], ["Si", 0.0, 0.0, 0.2149], ["Si", 0.1667, 0.3333, 0.2149], ["Si", 0.3333, 0.6667, 0.2149], ["Si", 0.3333, 0.1667, 0.2149], ["Si", 0.5, 0.5, 0.2149], ["Si", 0.6667, 0.8333, 0.2149], ["Si", 0.5, 1.0, 0.2149], ["Si", 0.6667, 0.3333, 0.2149], ["Si", 0.8333, 0.6667, 0.2149], ["Si", 0.8333, 0.1667, 0.2149], ["C", 0.1667, 0.6667, 0.2284], ["C", 0.3333, 0.0, 0.2284], ["C", 0.1667, 0.1667, 0.2284], ["C", 0.3333, 0.5, 0.2284], ["C", 0.5, 0.8333, 0.2284], ["C", 0.5, 0.3333, 0.2284], ["C", 0.6667, 0.6667, 0.2284], ["C", 0.8333, 0.0, 0.2284], ["C", 0.6667, 0.1667, 0.2284], ["C", 0.8333, 0.5, 0.2284], ["C", 0.0, 0.8333, 0.2284], ["C", 0.0, 0.3333, 0.2284], ["H", 0.1667, 0.6667, 0.2512], ["H", 0.3333, 0.0, 0.2512], ["H", 0.1667, 0.1667, 0.2512], ["H", 0.3333, 0.5, 0.2512], ["H", 0.5, 0.8333, 0.2512], ["H", 0.5, 0.3333, 0.2512], ["H", 0.6667, 0.6667, 0.2512], ["H", 0.8333, 0.0, 0.2512], ["H", 0.6667, 0.1667, 0.2512], ["H", 0.8333, 0.5, 0.2512], ["H", 0.0, 0.8333, 0.2512], ["H", 0.0, 0.3333, 0.2512], ["O", 0.0229, 0.3216, 0.6609], ["B", 0.7632, 0.9163, 0.9088], ["Mg", 0.3783, 0.9873, 0.7147], ["O", 0.4631, 0.5702, 0.9186], ["O", 0.4412, 0.3404, 0.9257], ["Mg", 0.2915, 0.3598, 0.8032], ["O", 0.9281, 0.6946, 0.7582], ["B", 0.279, 0.781, 0.9532], ["O", 0.9001, 0.6006, 0.8695], ["O", 0.7991, 0.8279, 0.9233], ["O", 0.3898, 0.4543, 0.7143], ["O", 0.34, 0.1818, 0.9655], ["O", 0.4673, 0.4319, 0.8279], ["O", 0.4624, 0.6044, 0.6561], ["O", 0.5857, 0.2904, 0.8619], ["O", 0.3733, 0.8345, 0.8199], ["B", 0.9105, 0.2726, 0.6797], ["B", 0.0964, 0.4179, 0.8892], ["O", 0.0153, 0.3629, 0.9259], ["B", 0.0139, 0.2843, 0.6329], ["O", 0.0037, 0.0192, 0.9647], ["B", 0.2876, 0.5865, 0.7724], ["B", 0.2026, 0.1128, 0.6854], ["O", 0.8801, 0.1996, 0.62], ["O", 0.8404, 0.7745, 0.7969], ["O", 0.2299, 0.6767, 0.7654], ["O", 0.4913, 0.0019, 0.6217], ["B", 0.5389, 0.529, 0.6569], ["O", 0.3702, 0.2037, 0.6204], ["B", 0.1811, 0.8952, 0.8514], ["O", 0.485, 0.1781, 0.7966], ["O", 0.7784, 0.1001, 0.8116], ["O", 0.8775, 0.8524, 0.6567], ["O", 0.0822, 0.5342, 0.8802], ["B", 0.099, 0.064, 0.8309], ["B", 0.8828, 0.7637, 0.7395], ["O", 0.0858, 0.0712, 0.6673], ["O", 0.431, 0.8357, 0.7233], ["B", 0.6894, 0.0072, 0.7914], ["O", 0.4971, 0.9253, 0.8651], ["O", 0.1452, 0.3771, 0.7243], ["O", 0.3403, 0.2709, 0.7716], ["B", 0.8667, 0.0752, 0.8293], ["O", 0.4452, 0.1184, 0.7526], ["O", 0.6932, 0.8831, 0.7857], ["O", 0.7319, 0.2698, 0.9015], ["B", 0.4412, 0.5778, 0.7296], ["O", 0.3167, 0.6861, 0.965], ["O", 0.8199, 0.7007, 0.9639], ["B", 0.5124, 0.8273, 0.8815], ["O", 0.8798, 0.0644, 0.9059], ["O", 0.9805, 0.0647, 0.8185], ["O", 0.1464, 0.3538, 0.9653], ["O", 0.8268, 0.679, 0.6188], ["B", 0.0633, 0.4362, 0.7163], ["O", 0.6148, 0.7802, 0.6203], ["B", 0.7864, 0.8373, 0.7781], ["O", 0.3261, 0.9931, 0.8483], ["O", 0.104, 0.5798, 0.7212], ["B", 0.7722, 0.7874, 0.9515], ["O", 0.2418, 0.517, 0.7976], ["B", 0.7964, 0.7168, 0.6438], ["B", 0.0686, 0.4128, 0.9522], ["B", 0.4282, 0.0009, 0.9396], ["O", 0.2371, 0.4445, 0.8952], ["O", 0.6846, 0.829, 0.9657], ["O", 0.629, 0.3388, 0.6205], ["B", 0.409, 0.201, 0.7723], ["Mg", 0.0407, 0.7115, 0.6993], ["O", 0.4916, 0.504, 0.9649], ["B", 0.9089, 0.1422, 0.88], ["O", 0.0203, 0.0062, 0.6192], ["O", 0.1428, 0.3312, 0.6188], ["O", 0.8874, 0.7508, 0.7114], ["O", 0.1837, 0.816, 0.9661], ["B", 0.4617, 0.4685, 0.9367], ["O", 0.996, 0.6845, 0.8069], ["B", 0.0714, 0.6682, 0.6343], ["Mg", 0.1842, 0.6802, 0.8093], ["B", 0.0319, 0.6218, 0.8707], ["O", 0.0143, 0.4895, 0.9664], ["O", 0.5041, 0.4755, 0.6151], ["O", 0.1473, 0.7569, 0.8576], ["Mg", 0.4346, 0.0886, 0.6516], ["O", 0.6766, 0.6635, 0.8464], ["Mg", 0.8816, 0.7187, 0.8409], ["B", 0.927, 0.7154, 0.787], ["O", 0.0476, 0.6694, 0.6616], ["B", 0.5379, 0.8237, 0.7137], ["O", 0.8351, 0.0555, 0.8574], ["O", 0.1474, 0.8012, 0.6193], ["B", 0.6588, 0.2823, 0.8821], ["O", 0.4989, 0.0171, 0.9651], ["O", 0.4328, 0.1155, 0.9259], ["O", 0.6542, 0.9228, 0.6964], ["B", 0.3686, 0.5665, 0.8984], ["O", 0.4913, 0.3827, 0.6584], ["O", 0.824, 0.8454, 0.75], ["B", 0.6561, 0.0498, 0.6855], ["O", 0.7881, 0.1467, 0.6749], ["O", 0.2137, 0.2094, 0.7063], ["O", 0.5398, 0.0647, 0.6852], ["B", 0.5199, 0.1033, 0.7762], ["B", 0.0009, 0.9776, 0.6472], ["O", 0.6721, 0.3401, 0.9642], ["O", 0.3538, 0.667, 0.6189], ["B", 0.4133, 0.2176, 0.9401], ["B", 0.4769, 0.6853, 0.632], ["O", 0.6336, 0.8789, 0.8982], ["Mg", 0.4253, 0.211, 0.8368], ["O", 0.4066, 0.6848, 0.881], ["O", 0.5571, 0.7016, 0.7178], ["O", 0.9308, 0.3542, 0.7039], ["B", 0.2473, 0.3429, 0.7145], ["O", 0.8359, 0.1764, 0.9651], ["O", 0.0074, 0.2809, 0.8757], ["O", 0.6894, 0.6267, 0.6626], ["O", 0.391, 0.5816, 0.7561], ["O", 0.2894, 0.0552, 0.6839], ["B", 0.5716, 0.5478, 0.8379], ["B", 0.1913, 0.7043, 0.7385], ["Mg", 0.9842, 0.1573, 0.9424], ["Mg", 0.8014, 0.3126, 0.94], ["O", 0.3485, 0.8611, 0.9292], ["O", 0.0178, 0.5365, 0.619], ["O", 0.5983, 0.0381, 0.776], ["O", 0.2287, 0.1804, 0.8285], ["B", 0.4014, 0.9072, 0.8438], ["B", 0.4995, 0.3487, 0.6286], ["O", 0.0738, 0.9321, 0.8445], ["Mg", 0.745, 0.7899, 0.6926], ["O", 0.1889, 0.8219, 0.7294]]}, "structure_after_r2scan": {"lattice_angstrom": [[9.228, 5.328, 0.0], [-9.228, 5.328, 0.0], [0.0, 0.0, 46.862]], "sites_fractional": [["Si", 0.0028, 0.5056, 0.5845], ["Si", 0.1649, 0.8281, 0.5847], ["Si", 0.9991, 0.9966, 0.5843], ["Si", 0.1623, 0.3317, 0.5843], ["Si", 0.335, 0.6681, 0.5839], ["Si", 0.3363, 0.1681, 0.5849], ["Si", 0.5016, 0.4962, 0.5821], ["Si", 0.6559, 0.8254, 0.5852], ["Si", 0.4989, 0.9986, 0.5871], ["Si", 0.6615, 0.3307, 0.5859], ["Si", 0.8321, 0.6668, 0.5831], ["Si", 0.8377, 0.1706, 0.5854], ["C", 0.1693, 0.6667, 0.5704], ["C", 0.3314, 0.9986, 0.5727], ["C", 0.1662, 0.1657, 0.5721], ["C", 0.3328, 0.498, 0.5719], ["C", 0.4987, 0.8345, 0.5708], ["C", 0.4993, 0.3306, 0.5696], ["C", 0.6657, 0.6663, 0.5706], ["C", 0.8295, 0.9966, 0.5734], ["C", 0.6679, 0.1666, 0.5731], ["C", 0.831, 0.4983, 0.5722], ["C", 0.0001, 0.8322, 0.5709], ["C", 0.9999, 0.3367, 0.5708], ["Si", 0.1676, 0.6668, 0.5307], ["Si", 0.3329, 0.9995, 0.5318], ["Si", 0.167, 0.1664, 0.5313], ["Si", 0.3327, 0.4993, 0.5311], ["Si", 0.4999, 0.8341, 0.5311], ["Si", 0.4999, 0.3324, 0.5303], ["Si", 0.6666, 0.6669, 0.5306], ["Si", 0.8317, 0.9989, 0.5317], ["Si", 0.6669, 0.1667, 0.532], ["Si", 0.8324, 0.4988, 0.5314], ["Si", 0.0005, 0.8334, 0.5308], ["Si", 0.9997, 0.3343, 0.531], ["C", 0.1667, 0.5, 0.5177], ["C", 0.3333, 0.8333, 0.5177], ["C", 0.1667, 1.0, 0.5177], ["C", 0.3333, 0.3333, 0.5177], ["C", 0.5, 0.6667, 0.5177], ["C", 0.5, 0.1667, 0.5177], ["C", 0.6667, 0.5, 0.5177], ["C", 0.8333, 0.8333, 0.5177], ["C", 0.6667, 1.0, 0.5177], ["C", 0.8333, 0.3333, 0.5177], ["C", 0.0, 0.6667, 0.5177], ["C", 0.0, 0.1667, 0.5177], ["Si", 0.1667, 0.5, 0.4773], ["Si", 0.3333, 0.8333, 0.4773], ["Si", 0.1667, 1.0, 0.4773], ["Si", 0.3333, 0.3333, 0.4773], ["Si", 0.5, 0.6667, 0.4773], ["Si", 0.5, 0.1667, 0.4773], ["Si", 0.6667, 0.5, 0.4773], ["Si", 0.8333, 0.8333, 0.4773], ["Si", 0.6667, 1.0, 0.4773], ["Si", 0.8333, 0.3333, 0.4773], ["Si", 0.0, 0.6667, 0.4773], ["Si", 0.0, 0.1667, 0.4773], ["C", 0.1667, 0.6667, 0.4639], ["C", 0.3333, 0.0, 0.4639], ["C", 0.1667, 0.1667, 0.4639], ["C", 0.3333, 0.5, 0.4639], ["C", 0.5, 0.8333, 0.4639], ["C", 0.5, 0.3333, 0.4639], ["C", 0.6667, 0.6667, 0.4639], ["C", 0.8333, 0.0, 0.4639], ["C", 0.6667, 0.1667, 0.4639], ["C", 0.8333, 0.5, 0.4639], ["C", 0.0, 0.8333, 0.4639], ["C", 0.0, 0.3333, 0.4639], ["Si", 0.1667, 0.6667, 0.4236], ["Si", 0.3333, 0.0, 0.4236], ["Si", 0.1667, 0.1667, 0.4236], ["Si", 0.3333, 0.5, 0.4236], ["Si", 0.5, 0.8333, 0.4236], ["Si", 0.5, 0.3333, 0.4236], ["Si", 0.6667, 0.6667, 0.4236], ["Si", 0.8333, 0.0, 0.4236], ["Si", 0.6667, 0.1667, 0.4236], ["Si", 0.8333, 0.5, 0.4236], ["Si", 0.0, 0.8333, 0.4236], ["Si", 0.0, 0.3333, 0.4236], ["C", 1.0, 0.5, 0.4103], ["C", 0.1667, 0.8333, 0.4103], ["C", 0.0, 0.0, 0.4103], ["C", 0.1667, 0.3333, 0.4103], ["C", 0.3333, 0.6667, 0.4103], ["C", 0.3333, 0.1667, 0.4103], ["C", 0.5, 0.5, 0.4103], ["C", 0.6667, 0.8333, 0.4103], ["C", 0.5, 1.0, 0.4103], ["C", 0.6667, 0.3333, 0.4103], ["C", 0.8333, 0.6667, 0.4103], ["C", 0.8333, 0.1667, 0.4103], ["Si", 1.0, 0.5, 0.3699], ["Si", 0.1667, 0.8333, 0.3699], ["Si", 0.0, 0.0, 0.3699], ["Si", 0.1667, 0.3333, 0.3699], ["Si", 0.3333, 0.6667, 0.3699], ["Si", 0.3333, 0.1667, 0.3699], ["Si", 0.5, 0.5, 0.3699], ["Si", 0.6667, 0.8333, 0.3699], ["Si", 0.5, 1.0, 0.3699], ["Si", 0.6667, 0.3333, 0.3699], ["Si", 0.8333, 0.6667, 0.3699], ["Si", 0.8333, 0.1667, 0.3699], ["C", 0.1667, 0.6667, 0.3564], ["C", 0.3333, 0.0, 0.3564], ["C", 0.1667, 0.1667, 0.3564], ["C", 0.3333, 0.5, 0.3564], ["C", 0.5, 0.8333, 0.3564], ["C", 0.5, 0.3333, 0.3564], ["C", 0.6667, 0.6667, 0.3564], ["C", 0.8333, 0.0, 0.3564], ["C", 0.6667, 0.1667, 0.3564], ["C", 0.8333, 0.5, 0.3564], ["C", 0.0, 0.8333, 0.3564], ["C", 0.0, 0.3333, 0.3564], ["H", 0.1667, 0.6667, 0.3336], ["H", 0.3333, 0.0, 0.3336], ["H", 0.1667, 0.1667, 0.3336], ["H", 0.3333, 0.5, 0.3336], ["H", 0.5, 0.8333, 0.3336], ["H", 0.5, 0.3333, 0.3336], ["H", 0.6667, 0.6667, 0.3336], ["H", 0.8333, 0.0, 0.3336], ["H", 0.6667, 0.1667, 0.3336], ["H", 0.8333, 0.5, 0.3336], ["H", 0.0, 0.8333, 0.3336], ["H", 0.0, 0.3333, 0.3336], ["Si", 0.001, 0.498, 0.0016], ["Si", 0.167, 0.8297, 0.0006], ["Si", 0.0018, 0.0021, 0.9989], ["Si", 0.164, 0.3352, 0.0016], ["Si", 0.3314, 0.6683, 0.0004], ["Si", 0.3351, 0.169, 0.0002], ["Si", 0.4994, 0.4986, 0.0002], ["Si", 0.6695, 0.8324, 0.0005], ["Si", 0.5015, 0.0038, 0.0001], ["Si", 0.6667, 0.3339, 0.9984], ["Si", 0.8312, 0.6709, 0.9991], ["Si", 0.8305, 0.1641, 0.0002], ["C", 0.1657, 0.6646, 0.0146], ["C", 0.3325, 1.0, 0.0132], ["C", 0.1683, 0.1695, 0.0129], ["C", 0.3332, 0.5019, 0.0128], ["C", 0.5012, 0.8346, 0.0123], ["C", 0.5011, 0.334, 0.0134], ["C", 0.6646, 0.6646, 0.014], ["C", 0.8339, 0.9997, 0.0137], ["C", 0.6664, 0.1677, 0.0135], ["C", 0.8346, 0.5034, 0.0117], ["C", 0.0015, 0.834, 0.0124], ["C", 0.9972, 0.3312, 0.0148], ["Si", 0.1662, 0.6661, 0.0543], ["Si", 0.3333, 0.0002, 0.0536], ["Si", 0.1667, 0.167, 0.0535], ["Si", 0.3334, 0.5005, 0.0536], ["Si", 0.5006, 0.8337, 0.0534], ["Si", 0.5005, 0.3333, 0.0535], ["Si", 0.6664, 0.666, 0.0538], ["Si", 0.8334, 0.0, 0.0536], ["Si", 0.6665, 0.1668, 0.0535], ["Si", 0.8333, 0.5008, 0.0531], ["Si", 0.0001, 0.8333, 0.0532], ["Si", 0.9991, 0.3324, 0.0543], ["C", 0.1667, 0.5, 0.067], ["C", 0.3333, 0.8333, 0.067], ["C", 0.1667, 1.0, 0.067], ["C", 0.3333, 0.3333, 0.067], ["C", 0.5, 0.6667, 0.067], ["C", 0.5, 0.1667, 0.067], ["C", 0.6667, 0.5, 0.067], ["C", 0.8333, 0.8333, 0.067], ["C", 0.6667, 1.0, 0.067], ["C", 0.8333, 0.3333, 0.067], ["C", 0.0, 0.6667, 0.067], ["C", 0.0, 0.1667, 0.067], ["Si", 0.1667, 0.5, 0.1075], ["Si", 0.3333, 0.8333, 0.1075], ["Si", 0.1667, 1.0, 0.1075], ["Si", 0.3333, 0.3333, 0.1075], ["Si", 0.5, 0.6667, 0.1075], ["Si", 0.5, 0.1667, 0.1075], ["Si", 0.6667, 0.5, 0.1075], ["Si", 0.8333, 0.8333, 0.1075], ["Si", 0.6667, 1.0, 0.1075], ["Si", 0.8333, 0.3333, 0.1075], ["Si", 0.0, 0.6667, 0.1075], ["Si", 0.0, 0.1667, 0.1075], ["C", 0.1667, 0.6667, 0.1209], ["C", 0.3333, 0.0, 0.1209], ["C", 0.1667, 0.1667, 0.1209], ["C", 0.3333, 0.5, 0.1209], ["C", 0.5, 0.8333, 0.1209], ["C", 0.5, 0.3333, 0.1209], ["C", 0.6667, 0.6667, 0.1209], ["C", 0.8333, 0.0, 0.1209], ["C", 0.6667, 0.1667, 0.1209], ["C", 0.8333, 0.5, 0.1209], ["C", 0.0, 0.8333, 0.1209], ["C", 0.0, 0.3333, 0.1209], ["Si", 0.1667, 0.6667, 0.1612], ["Si", 0.3333, 0.0, 0.1612], ["Si", 0.1667, 0.1667, 0.1612], ["Si", 0.3333, 0.5, 0.1612], ["Si", 0.5, 0.8333, 0.1612], ["Si", 0.5, 0.3333, 0.1612], ["Si", 0.6667, 0.6667, 0.1612], ["Si", 0.8333, 0.0, 0.1612], ["Si", 0.6667, 0.1667, 0.1612], ["Si", 0.8333, 0.5, 0.1612], ["Si", 0.0, 0.8333, 0.1612], ["Si", 0.0, 0.3333, 0.1612], ["C", 1.0, 0.5, 0.1745], ["C", 0.1667, 0.8333, 0.1745], ["C", 0.0, 0.0, 0.1745], ["C", 0.1667, 0.3333, 0.1745], ["C", 0.3333, 0.6667, 0.1745], ["C", 0.3333, 0.1667, 0.1745], ["C", 0.5, 0.5, 0.1745], ["C", 0.6667, 0.8333, 0.1745], ["C", 0.5, 1.0, 0.1745], ["C", 0.6667, 0.3333, 0.1745], ["C", 0.8333, 0.6667, 0.1745], ["C", 0.8333, 0.1667, 0.1745], ["Si", 1.0, 0.5, 0.2149], ["Si", 0.1667, 0.8333, 0.2149], ["Si", 0.0, 0.0, 0.2149], ["Si", 0.1667, 0.3333, 0.2149], ["Si", 0.3333, 0.6667, 0.2149], ["Si", 0.3333, 0.1667, 0.2149], ["Si", 0.5, 0.5, 0.2149], ["Si", 0.6667, 0.8333, 0.2149], ["Si", 0.5, 1.0, 0.2149], ["Si", 0.6667, 0.3333, 0.2149], ["Si", 0.8333, 0.6667, 0.2149], ["Si", 0.8333, 0.1667, 0.2149], ["C", 0.1667, 0.6667, 0.2284], ["C", 0.3333, 0.0, 0.2284], ["C", 0.1667, 0.1667, 0.2284], ["C", 0.3333, 0.5, 0.2284], ["C", 0.5, 0.8333, 0.2284], ["C", 0.5, 0.3333, 0.2284], ["C", 0.6667, 0.6667, 0.2284], ["C", 0.8333, 0.0, 0.2284], ["C", 0.6667, 0.1667, 0.2284], ["C", 0.8333, 0.5, 0.2284], ["C", 0.0, 0.8333, 0.2284], ["C", 0.0, 0.3333, 0.2284], ["H", 0.1667, 0.6667, 0.2512], ["H", 0.3333, 0.0, 0.2512], ["H", 0.1667, 0.1667, 0.2512], ["H", 0.3333, 0.5, 0.2512], ["H", 0.5, 0.8333, 0.2512], ["H", 0.5, 0.3333, 0.2512], ["H", 0.6667, 0.6667, 0.2512], ["H", 0.8333, 0.0, 0.2512], ["H", 0.6667, 0.1667, 0.2512], ["H", 0.8333, 0.5, 0.2512], ["H", 0.0, 0.8333, 0.2512], ["H", 0.0, 0.3333, 0.2512], ["O", 0.0159, 0.2821, 0.6621], ["B", 0.7598, 0.9002, 0.9082], ["Mg", 0.3772, 0.9524, 0.713], ["O", 0.4778, 0.5645, 0.9188], ["O", 0.4545, 0.3367, 0.9265], ["Mg", 0.2839, 0.305, 0.8022], ["O", 0.9252, 0.6413, 0.7592], ["B", 0.2783, 0.774, 0.9533], ["O", 0.8864, 0.5364, 0.8679], ["O", 0.7944, 0.813, 0.9232], ["O", 0.4, 0.3823, 0.7187], ["O", 0.34, 0.175, 0.9654], ["O", 0.4598, 0.3743, 0.8264], ["O", 0.4608, 0.598, 0.6544], ["O", 0.5796, 0.2424, 0.8606], ["O", 0.3347, 0.7686, 0.822], ["B", 0.9149, 0.2235, 0.683], ["B", 0.0915, 0.3974, 0.8976], ["O", 0.0113, 0.345, 0.9267], ["B", 0.0072, 0.2655, 0.6331], ["O", 0.0022, 0.008, 0.9649], ["B", 0.3007, 0.5362, 0.7703], ["B", 0.2118, 0.0844, 0.6848], ["O", 0.8731, 0.1931, 0.6202], ["O", 0.8339, 0.7132, 0.7987], ["O", 0.2524, 0.6293, 0.7612], ["O", 0.4965, 0.9942, 0.6209], ["B", 0.533, 0.5163, 0.6502], ["O", 0.3686, 0.1955, 0.62], ["B", 0.1619, 0.857, 0.8553], ["O", 0.4707, 0.1066, 0.7971], ["O", 0.7588, 0.0464, 0.8102], ["O", 0.8885, 0.834, 0.6582], ["O", 0.0866, 0.5215, 0.8891], ["B", 0.0809, 0.0181, 0.8318], ["B", 0.8718, 0.7052, 0.741], ["O", 0.1144, 0.0475, 0.6632], ["O", 0.3986, 0.7494, 0.7182], ["B", 0.671, 0.9389, 0.7925], ["O", 0.4855, 0.8907, 0.8628], ["O", 0.1708, 0.3504, 0.7281], ["O", 0.3345, 0.2082, 0.7721], ["B", 0.855, 0.0422, 0.8296], ["O", 0.4431, 0.0612, 0.7523], ["O", 0.6806, 0.8161, 0.7899], ["O", 0.7289, 0.2407, 0.9018], ["B", 0.4512, 0.5134, 0.7311], ["O", 0.3149, 0.6786, 0.9651], ["O", 0.8194, 0.6936, 0.9643], ["B", 0.506, 0.8002, 0.8806], ["O", 0.8745, 0.049, 0.9059], ["O", 0.9608, 0.0163, 0.8197], ["O", 0.1451, 0.3451, 0.9658], ["O", 0.8346, 0.6746, 0.6179], ["B", 0.0841, 0.3988, 0.7165], ["O", 0.614, 0.7788, 0.6199], ["B", 0.772, 0.7712, 0.7807], ["O", 0.305, 0.9459, 0.8477], ["O", 0.1316, 0.5435, 0.7157], ["B", 0.7715, 0.7792, 0.9518], ["O", 0.2379, 0.4612, 0.7945], ["B", 0.8013, 0.7047, 0.6432], ["B", 0.0663, 0.4013, 0.9533], ["B", 0.4293, 0.9926, 0.9398], ["O", 0.2377, 0.4275, 0.9024], ["O", 0.687, 0.8253, 0.9657], ["O", 0.6269, 0.3247, 0.6206], ["B", 0.403, 0.1382, 0.7728], ["Mg", 0.0436, 0.6651, 0.701], ["O", 0.4951, 0.4992, 0.9656], ["B", 0.9102, 0.1347, 0.8809], ["O", 0.9985, 0.9916, 0.6191], ["O", 0.1371, 0.3215, 0.6191], ["O", 0.8818, 0.6983, 0.7129], ["O", 0.1848, 0.8119, 0.9659], ["B", 0.4733, 0.4637, 0.9376], ["O", 0.9971, 0.6317, 0.8074], ["B", 0.0738, 0.6656, 0.6343], ["Mg", 0.1758, 0.6172, 0.8029], ["B", 0.0215, 0.5861, 0.8761], ["O", 0.0119, 0.4799, 0.9659], ["O", 0.5156, 0.4754, 0.617], ["O", 0.1271, 0.7367, 0.8694], ["Mg", 0.4495, 0.0745, 0.6521], ["O", 0.6661, 0.6021, 0.847], ["Mg", 0.8739, 0.6659, 0.842], ["B", 0.9243, 0.6599, 0.788], ["O", 0.0542, 0.6673, 0.6619], ["B", 0.5178, 0.7475, 0.7109], ["O", 0.8361, 0.0597, 0.8571], ["O", 0.1467, 0.7991, 0.6193], ["B", 0.656, 0.2458, 0.8814], ["O", 0.5007, 0.0103, 0.9652], ["O", 0.4352, 0.1083, 0.9261], ["O", 0.6384, 0.8617, 0.6977], ["B", 0.3693, 0.5492, 0.9012], ["O", 0.4861, 0.3701, 0.6579], ["O", 0.8023, 0.7761, 0.7522], ["B", 0.6558, 0.9976, 0.6876], ["O", 0.7955, 0.0905, 0.6804], ["O", 0.1886, 0.1571, 0.707], ["O", 0.5443, 0.0198, 0.686], ["B", 0.5046, 0.0324, 0.7764], ["B", 0.0063, 0.9582, 0.6463], ["O", 0.668, 0.3325, 0.9644], ["O", 0.3527, 0.6703, 0.619], ["B", 0.4192, 0.2117, 0.9408], ["B", 0.4758, 0.6865, 0.6316], ["O", 0.634, 0.8609, 0.8953], ["Mg", 0.4113, 0.1584, 0.8371], ["O", 0.3995, 0.6592, 0.882], ["O", 0.5479, 0.6358, 0.7156], ["O", 0.9451, 0.301, 0.708], ["B", 0.2522, 0.2914, 0.7177], ["O", 0.8357, 0.1704, 0.9655], ["O", 0.0148, 0.2715, 0.8787], ["O", 0.6859, 0.6126, 0.6594], ["O", 0.4164, 0.5325, 0.758], ["O", 0.3144, 0.0467, 0.6847], ["B", 0.5626, 0.4877, 0.8378], ["B", 0.246, 0.6773, 0.7317], ["Mg", 0.9775, 0.1414, 0.9432], ["Mg", 0.7919, 0.297, 0.9407], ["O", 0.3499, 0.8537, 0.9293], ["O", 0.0186, 0.5338, 0.6191], ["O", 0.5716, 0.9553, 0.7761], ["O", 0.2124, 0.1319, 0.8284], ["B", 0.375, 0.8564, 0.8439], ["B", 0.4974, 0.3304, 0.6292], ["O", 0.0538, 0.8891, 0.846], ["Mg", 0.7489, 0.7463, 0.6928], ["O", 0.204, 0.7814, 0.728]]}, "definitions": "The barrier for holes is the channel's valence edge less the insulator's, and that for electrons is the insulator's conduction edge less the channel's. By our own rule, the glass's valence edge passes over one filled level for every 20 anions, which in oxides usually puts it 0.2 to 0.7 eV under the highest, and with nitrogen can put it further. Its conduction edge passes over up to as many empty levels that are spread over fewer than ten atoms.", "notes_on_the_results": {"known_limit": "Against 12 measured cases on GaN and SiC, ten of this method's conduction edges were within about 0.8 eV, as often high as low. MgO's was about 3 eV too low, and that of an oxide of Al and Ti 1.5 eV too high. So a change in the barrier for electrons between insulators was no better than predicting none. "}, "run_times": ["r²SCAN and HSE06 on the channel's crystal (8 atoms): 8 s on 16 vCPUs (Intel Xeon).", "melt, quench and vibrations of the glass with PET-MAD, 6 runs (132 atoms): 3,527 to 3,620 s each on 4 vCPUs (AMD EPYC).", "r²SCAN relaxation of the glass in the DFT code, 6 runs (132 atoms): 134 to 739 s each on 16 vCPUs (AMD EPYC, Intel Xeon).", "levels of the glass in the DFT code, once with HSE06 and twice with dielectric-dependent PBE0, 6 runs (132 atoms): 233 to 580 s each on 16 vCPUs (AMD EPYC, Intel Xeon).", "melt and quench of the insulator on the channel with PET-MAD, 10 runs (300 atoms): 904 to 1,812 s each on 16 vCPUs (AMD EPYC, Intel Xeon).", "r²SCAN relaxation of the stack in the DFT code, 10 runs (396 atoms): 189 to 757 s each on 16 vCPUs (AMD EPYC, Intel Xeon)."]}